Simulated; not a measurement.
{"guest": "Si", "face": "IrSi(011)", "about": "Si in place of Ir, from the face inwards. That bears on whether it gathers at the face of a growing film of IrSi, or is buried in it. The face was cut from the crystal with a = 5.56, b = 3.29, c = 6.27 Å, with Si outermost.", "method": "Plane-wave PAW DFT in VASP 6.6.1, with its usual datasets at 450 eV. rev-vdW-DF2 made the structures, from the proposals of the learned potential PET-MAD. RPBE, BEEF-vdW and r²SCAN+rVV10 are single points on those, with all lengths scaled to each one's own lattice. The face is an ideal one, in a small cell with no other defect, and energies are electronic unless they say otherwise. The slab is Ir32Si32, 10.3 Å thick with its lowest 20 atoms held, in a cell of 0.79 nm² by 24.1 Å. Its k-mesh is 3×3 for structures and 4×4 shifted for energies, which are extrapolated from a Gaussian smearing of 0.2 eV, and have a dipole correction. The slab's runs have no spin, and each state was tested for a magnet from one start in rev-vdW-DF2. Against rev-vdW-DF2's, lengths are +0.6% in RPBE, +0.3% in BEEF-vdW, -0.5% in r²SCAN+rVV10. The guest is counted from solid Si, and the atom that it replaces from solid Ir, which needn't be in equilibrium with this compound.", "search": "One Ir atom was replaced in each of 3 of its planes. At each site, PET-MAD relaxed 32 starts up to 1.5 Å off the site, and DFT the lowest one or two that stayed within 2.4 Å of it and left the other atoms on theirs. Any structure in which whole planes of the film had slid was set aside, even if lower, since these values are for the unfaulted film. The guest may be lower between the atoms, on top of the face, or where a neighbour has filled the site, none of which is sought here, and nor is any barrier.", "known_errors": ["Our check against measurements, mostly quoted ones, had only lone atoms in pure metals, with no halogen and only two on a lattice site. It added the interstitials' zero-point energies. For the deepest H's energy against the enthalpy of solution in the bulk, in 14 cases (H), rev-vdW-DF2 was off by a mean 0.11 eV (24% of their mean size), and by 21% in the changes between them, which met our mark. The first figure is 42% in RPBE, 52% in BEEF-vdW and 23% in r²SCAN+rVV10. For the face's state against the deepest, beside the enthalpy of segregation, in 15 cases (C, S, Si and H), rev-vdW-DF2 was off by a mean 0.29 eV (23% of their mean size), and by 56% in the changes between them, which missed our mark. The first figure is 25% in RPBE, 25% in BEEF-vdW and 30% in r²SCAN+rVV10. Those on a lattice site were off by 0.70 eV (50%) and 0.75 eV (79%), against measurements that we had marked beforehand as weak.", "In random samples, the differences between a case's states and tops moved by a mean 0.01 eV (1% of their mean size) and at most 0.10 eV, in 174 cases, with two more k-points each way in rev-vdW-DF2. Lone atoms' formation energies then moved by a mean 0.01 eV (1% of their mean size) and at most 0.14 eV, in 171 cases. The Bader charges' grid wasn't tested.", "Our DFT code, a second code with its own datasets, differed on the energies between states and tops by a mean 0.02 eV (1% of their mean size) and at most 0.14 eV, in 122 cases, and in r²SCAN+rVV10 by a mean 0.02 eV (1% of their mean size) and at most 0.15 eV, in 122 cases. It didn't repeat the formation energies.", "On lattice sites, a larger slab moved those differences in rev-vdW-DF2 by a mean 0.11 eV (13% of their mean size) and at most 0.53 eV, in 18 cases, and the formation energies by a mean 0.09 eV (5% of their mean size) and at most 0.59 eV, in 20 cases.", "Between the atoms, a larger slab moved those differences in rev-vdW-DF2 by a mean 0.08 eV (4% of their mean size) and at most 0.37 eV, in 9 cases, and the formation energies by a mean 0.05 eV (4% of their mean size) and at most 0.20 eV, in 9 cases.", "With three times the starts, on the same potential, 1 of 119 states and 1 of 15 tops were new or over 0.05 eV lower."], "sites": [{"site_under_the_outermost_atoms_Å": 0.6, "the_guest_lies": "beside or over the vacancy, rather than in it", "formation_energy_eV": {"rev-vdW-DF2": 0.67, "RPBE": 0.87, "BEEF-vdW": 1.01, "r²SCAN+rVV10": 0.84, "range": "0.34 eV, 40% of their mean size", "signs": "agree"}, "energy_over_that_at_3.5_Å_eV": {"rev-vdW-DF2": -0.66, "RPBE": -0.49, "BEEF-vdW": -0.53, "r²SCAN+rVV10": -0.61, "range": "0.17 eV, 30% of their mean size", "signs": "agree"}, "in_rev-vdW-DF2": {"move_off_the_site_Å": 2.31, "height_over_the_clean_face's_outermost_atoms_Å": 0.7, "nearest_neighbours_Å": {"Ir": [2.41, 2.55, 2.7], "Si": [2.44, 2.49]}, "bader_charge_e": 0.59, "largest_move_of_a_film_atom_Å": 0.48, "it_and_its_neighbours_Å": "Si 0.00 0.00 0.70; Ir -2.07 -0.28 -0.49; Si 0.16 0.14 -1.73; Si 1.40 1.97 0.11; Ir 2.22 -0.22 -0.52; Ir -0.89 2.22 -0.55"}}, {"site_under_the_outermost_atoms_Å": 0.8, "the_guest_lies": "in the site", "formation_energy_eV": {"rev-vdW-DF2": 0.86, "RPBE": 1.07, "BEEF-vdW": 1.15, "r²SCAN+rVV10": 1.03, "range": "0.29 eV, 28% of their mean size", "signs": "agree"}, "energy_over_that_at_3.5_Å_eV": {"rev-vdW-DF2": -0.46, "RPBE": -0.28, "BEEF-vdW": -0.39, "r²SCAN+rVV10": -0.41, "range": "0.18 eV, 47% of their mean size", "signs": "agree"}, "in_rev-vdW-DF2": {"move_off_the_site_Å": 0.45, "height_over_the_clean_face's_outermost_atoms_Å": -0.86, "nearest_neighbours_Å": {"Si": [2.45, 2.61, 2.64, 2.68], "Ir": [2.61, 2.63, 2.65, 2.67]}, "bader_charge_e": 0.45, "largest_move_of_a_film_atom_Å": 0.54, "it_and_its_neighbours_Å": "Si 0.00 0.00 -0.86; Si 2.25 0.61 -1.64; Si -0.07 -2.33 0.31; Ir -2.12 -1.45 -0.43; Ir 0.83 -0.71 -3.25; Si -1.48 -1.20 -2.68; Ir 2.08 -1.61 -0.56; Ir 0.98 2.47 -0.62; Si -1.29 2.25 -1.55"}}, {"site_under_the_outermost_atoms_Å": 3.5, "the_guest_lies": "in the site", "formation_energy_eV": {"rev-vdW-DF2": 1.32, "RPBE": 1.36, "BEEF-vdW": 1.54, "r²SCAN+rVV10": 1.44, "range": "0.22 eV, 16% of their mean size", "signs": "agree"}, "in_rev-vdW-DF2": {"move_off_the_site_Å": 0.27, "height_over_the_clean_face's_outermost_atoms_Å": -3.26, "nearest_neighbours_Å": {"Ir": [2.49, 2.54, 2.56, 2.92], "Si": [2.52, 2.54, 2.66, 2.69, 2.85, 2.94]}, "bader_charge_e": 0.61, "largest_move_of_a_film_atom_Å": 0.5, "it_and_its_neighbours_Å": "Si 0.00 0.00 -3.26; Ir -0.62 0.71 -0.96; Si 0.32 2.39 -2.54; Si -2.13 -0.54 -4.54; Ir -0.87 -2.37 -3.60; Ir -1.92 1.68 -3.50; Si -0.63 -1.68 -1.30; Si 1.23 0.55 -5.60; Si 2.67 -0.53 -2.43; Ir 2.35 1.68 -3.63; Si 1.38 -2.27 -4.53"}}], "doubts": ["Some of these results are doubtful; see the notes after them."], "notes_on_the_results": {"doubts": ["The state at 0.6 Å isn't the lowest that was found. A structure with the guest over 2.4 Å from the site lies 0.18 eV lower, in rev-vdW-DF2 on the structures' mesh, and such structures weren't sought for themselves.", "The state at 0.8 Å isn't the lowest that was found. A structure with the guest over 2.4 Å from the site lies 0.26 eV lower, in rev-vdW-DF2 on the structures' mesh, and such structures weren't sought for themselves.", "The state at 3.5 Å has a whole plane of the film shifted sideways by 0.4 Å, so its energy may depend on the slab's size."]}, "run_times": ["rev-vdW-DF2 single points on a crystal at several volumes in VASP, 3 runs (1 to 8 atoms): 359 to 931 s each on 16 vCPUs (AMD EPYC).", "RPBE single points on a crystal at several volumes in VASP, 3 runs (1 to 8 atoms): 23 to 225 s each on 16 vCPUs (AMD EPYC).", "BEEF-vdW single points on a crystal at several volumes in VASP, 3 runs (1 to 8 atoms): 226 to 875 s each on 16 vCPUs (AMD EPYC, Intel Xeon).", "r²SCAN+rVV10 single points on a crystal at several volumes in VASP, 3 runs (1 to 8 atoms): 80 to 589 s each on 16 vCPUs (AMD EPYC).", "a search with the learned potential PET-MAD, 4 runs (64 atoms): 66 to 91 s each on 16 vCPUs (AMD EPYC).", "rev-vdW-DF2 relaxation of a slab in VASP, with the learned potential PET-MAD choosing the steps, 9 runs (64 atoms): 712 to 1,583 s each on 16 vCPUs (AMD EPYC, Intel Xeon).", "rev-vdW-DF2 single point on a slab in VASP, with Bader's charges by critic2, 4 runs (64 atoms): 320 to 665 s each on 16 vCPUs (AMD EPYC, Intel Xeon).", "RPBE, BEEF-vdW and r²SCAN+rVV10 single points on a slab in VASP, 4 runs (64 atoms): 1,729 to 4,153 s each on 16 vCPUs (AMD EPYC, Intel Xeon).", "rev-vdW-DF2 test for spin in VASP, 4 runs (64 atoms): 940 to 1,729 s each on 16 vCPUs (AMD EPYC, Intel Xeon)."]}